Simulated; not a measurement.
{"formula": "Li4Cd2Sn", "space_group": "R-3m", "property": "orbital make-up of the electronic states", "method": {"name": "r²SCAN, with Löwdin's projections of the states", "program": "our DFT code", "known_error": "In our tests on 61 crystals, our DFT code and VASP agreed within 0.05 eV on a centre and 1 point on a share nine times in ten, but another choice of orbitals often changes a share by 10 to 60% of itself, and typically moves a centre by 0.1 eV, or by 0.3 for an early metal's d and 0.7 for a metal's p."}, "notes": ["Our DFT code projects the states on free atoms' orbitals, made orthogonal by Löwdin's method, and our own script averages over energy, so counts and shares are approximate.", "A shell's centre is the mean energy of the middle 80% of its filled states, over all its element's atoms, and its marks are the means around their 10% and 90% points. Its count includes its share of the bonds, so a formally empty shell has one too.", "In our tests against measurement (in arXiv:1505.05245 and arXiv:2007.11150), r²SCAN put the d states of Zn and Cd 1.6 to 3.2 eV too high.", "Energies are from the Fermi level, and states are counted down to −17 eV. A shell may have gaps between its marks, so its centre is a mean and needn't be a level. Weight in a distant band can pull a mark far out, and the centre too.", "Densities of states are of both spins, and are converged to about 5%, except beside narrow peaks and in dips. Those at the Fermi level are averaged over about 0.1 eV, so beside a steep edge they take in its tail.", "These states are calculated without spin–orbit coupling, which would split Sn 5p."], "caution": "Some of these results are doubtful; see the notes after them.", "structure": {"cell": {"a": 4.711, "c": 20.22}, "sites": [["Li", "6c", 0, 0, 0.2838], ["Li", "6c", 0, 0, 0.4235], ["Cd", "6c", 0, 0, 0.1428], ["Sn", "3a", 0, 0, 0]], "relaxed_in": "r²SCAN", "starting_structure": "a guess, made by putting other elements into another crystal's structure, and relaxing or resizing it with learned potentials"}, "values": {"filled_shells": {"Cd 4d": {"electrons_per_atom": 10.0, "centre_eV": -9.16, "lower_mark_eV": -9.6, "upper_mark_eV": -8.7}, "Sn 5s": {"electrons_per_atom": 1.6, "centre_eV": -7.07, "lower_mark_eV": -8.8, "upper_mark_eV": -3.4}, "Sn 5p": {"electrons_per_atom": 4.2, "centre_eV": -1.8, "lower_mark_eV": -3.9, "upper_mark_eV": -0.5}}, "states_at_the_fermi_level_per_eV_per_atom": 0.22, "mean_states_per_eV_per_atom_in_ranges_from_the_fermi_level": {"−1.5 to 0 eV": 0.35, "−0.3 to 0 eV": 0.24, "0 to 0.3 eV": 0.2, "0 to 1.5 eV": 0.16}, "shares_at_the_fermi_level_percent": {"Sn 5p": 37, "Sn 5s": 1, "Cd 4d": 1, "the rest": 62}, "states_at_the_fermi_level_per_eV_per_atom_of_its_element": {"Cd 4d": 0.004, "Sn 5s": 0.01, "Sn 5p": 0.57}}, "ground_state": {"method": "r²SCAN", "program": "our DFT code", "energy_above_hull_meV_per_atom": 2, "magnetic_order": "none"}, "notes_on_the_results": {"notes": ["Within 1.5 eV of the Fermi level the density of states, per eV and atom and averaged over about 0.1 eV, is highest (0.45) at −1.35 eV. It stays above half of that from −2.88 to −0.08 eV, which reaches beyond those 1.5 eV. Within 1.5 eV of the Fermi level it is lowest (0.14) at +1.25 eV.", "The rest of the states lies in shells that aren't named, such as most elements' outer s, or in no orbital, as between the atoms. At the Fermi level it is so large that the named shells are a poor description. Most metals' empty p shells aren't projected on, so their neighbours' counts and shares take in part of that weight."]}, "run_times": {"this_property": ["Our DFT code, r²SCAN single point with density of states (7 atoms, 9×9×9 k-mesh, 17×17×17 k-mesh for the density of states): 24 s on 16 vCPUs (Intel Xeon)."]}}